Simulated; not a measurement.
{"formula": "MgCd2S3", "space_group": "Cmc2_1", "property": "second-order optical susceptibility", "method": {"name": "r²SCAN perturbation theory to third order, for the electrons at low frequency with the ions held", "program": "The DFT code, with our own scripts for the figures over directions", "known_error": "In our tests on 17 crystals with gaps over 1.5 eV in r²SCAN, a main entry was typically 15% from the one measured with infrared light and at worst 3 times it, in NaNO₂, and small entries were far rougher."}, "notes": ["The response has local fields but no excitons, and keeps r²SCAN's own gap, which is about 2.4 eV on its k-mesh, though a mesh can miss the band edges.", "d is half of χ⁽²⁾, in Voigt's notation with x, y and z along a, b and c. Symmetry, and Kleinman's at low frequency, gives the entries that aren't listed, and all change sign in the inverted crystal.", "A powder's d is Kurtz and Perry's root mean square over orientations, which ignores phase matching. The largest d is a size, without its sign.", "Miller's ratio is the powder's d over the cube of the mean linear susceptibility.", "The remaining notes are on the crystal's structure and ground state.", "The gap in r²SCAN is typically 20 to 30% too narrow, by our tests."], "values": {"powder_d_pm_per_V": 4.52, "largest_d_with_pump_and_harmonic_polarised_alike_pm_per_V": 8.25, "light_polarised_for_that_d": "along c", "d_pm_per_V": {"d33": 8.25, "d32": -4.37, "d31": -3.93}, "refractive_indices_for_light_polarised": {"along a": 2.172, "along b": 2.174, "along c": 2.189}, "miller_ratio_pm_per_V": 0.086}, "structure": {"cell": {"a": 12.341, "b": 7.125, "c": 6.669}, "sites": [["Mg", "4a", 0, 0.1645, 0], ["Cd", "8b", 0.1652, 0.3313, 0.4989], ["S", "4a", 0, 0.1559, 0.3675], ["S", "8b", 0.1617, 0.3289, 0.8817]], "relaxed_in": "r²SCAN", "starting_structure": "a calculated one from the Alexandria database"}, "ground_state": {"method": "r²SCAN", "program": "dft", "energy_above_hull_meV_per_atom": 8, "magnetic_order": "none"}, "run_times": {"this_property": ["r²SCAN DFPT Raman tensors and χ⁽²⁾ with their ground state (12 atoms, 4×4×4 k-mesh, 5×5×5 k-mesh for the density and further k-points of its own for the field's response): 3.2 min on 16 vCPUs (AMD EPYC)."]}}